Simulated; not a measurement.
{"formula": "TaV2", "space_group": "Fd-3m", "property": "relaxed structure and ground state", "method": {"name": "BLYP", "program": "dft", "in_general": "The crystal is relaxed with density functional theory in a plane-wave PAW code, using BLYP, a GGA functional, with spin. DFT starts from a learned potential's guess (PET-MAD or PET-OMat) where that lies near the starting structure, and from the starting structure too where the guess goes far. A few collinear magnetic orders are tried wherever a moment survives, and the relaxation keeps the starting symmetry unless such an order lowers it. All this is at 0 K, for perfectly ordered crystals, without zero-point energy, spin–orbit coupling, a Hubbard U or long-range dispersion forces."}, "values": {"volume_Å3_per_atom": 15.55, "density_g_per_cm3": 10.07, "formation_energy_eV_per_atom": -0.093, "band_gap_eV": 0.0, "magnetic_order": "none"}, "structure": {"origin_choice": 2, "cell": {"a": 7.2}, "sites": [["Ta", "8a", 0.125, 0.125, 0.125], ["V", "16d", 0.5, 0.5, 0.5]], "relaxed_in": "BLYP", "starting_structure": "a measured one from the Crystallography Open Database", "before_relaxation": {"space_group": "Fd-3m", "origin_choice": 2, "cell": {"a": 7.16}, "sites": [["Ta", "8a", 0.125, 0.125, 0.125], ["V", "16d", 0.5, 0.5, 0.5]]}}, "measured": ["Measured at an unlisted temperature: a = 7.160 Å (Vestnik Moskovskogo Universiteta, Khimiya 11, 696, 1970; COD 1527465). The relaxed volume is 1.7% larger."], "notes_on_the_results": {"notes": ["Relaxed TaV₂: space group Fd-3m, 6 atoms in the primitive cell, 15.55 Å³ per atom, 10.07 g/cm³", "Neighbours: Ta has 12 V at 2.99 Å and 4 Ta at 3.12 Å. V has 6 V at 2.55 Å and 6 Ta at 2.99 Å [icosahedron].", "Formation energy: −0.093 eV per atom, from bcc Ta (space group Im-3m) and bcc V (space group Im-3m).", "Magnetism: no moments. No lower state came from starting with parallel or opposed spins.", "Band gap (BLYP): none, so it is a metal. The density of states at the Fermi level, averaged over about 0.1 eV, is 1.81 per eV per atom."]}, "run_times": {"this_calculation": ["BLYP single point, 12 runs: from 4 s (6 atoms, 5×5×5 k-mesh, spin-polarised) to 38 s (12 atoms, 256 k-points, spin-polarised, light settings) on 4 vCPUs (Intel Xeon), summing to 2.7 min.", "BLYP relaxation (6 atoms, 432 k-points, 4 steps): 5 s on 4 vCPUs (Intel Xeon).", "BLYP single point with band energies (6 atoms, 8×8×8 k-mesh, bands at 96 k-points): 8 s on 4 vCPUs (Intel Xeon).", "Together these used 12 vCPU-minutes."]}}